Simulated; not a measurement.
{"formula": "Ca3NiGa3Ge2", "space_group": "P-62m", "property": "electric field gradients and quadrupole couplings", "method": {"name": "r²SCAN", "program": "our DFT code", "known_error": "In our tests on 74 crystals, 83 quadrupole couplings of various elements lay typically 10% from the measured ones, and within 25% four times in five, though small ones can be far off."}, "notes": ["The gradients are for atoms at rest. Vzz is the tensor's principal value of largest size. A coupling is the size of eQVzz/h, for the isotope's tabulated quadrupole moment Q (Stone, IAEA, INDC(NDS)-0833, 2021).", "The gradient at Ni is less sure than the known error says. In our repeats of gradients over 0.3 × 10²¹ V/m² that passed our other checks, our DFT code's and VASP's sizes differed by over a quarter at 17 of 48 sites of Ni and 12 of 44 of Ir, against 4% of all others."], "caution": "Some of these results are doubtful; see the notes after them.", "values": {"sites": {"Ca": {"Vzz_1e21_V_per_m2": -1.08, "asymmetry": 0.47, "isotope": "43Ca", "quadrupole_coupling_size_MHz": 1.07, "highest_NQR_line_MHz": 0.223}, "Ni": {"Vzz_1e21_V_per_m2": 3.63, "asymmetry": 0.0, "isotope": "61Ni", "quadrupole_coupling_size_MHz": 14.2, "highest_NQR_line_MHz": 7.11}, "Ga": {"Vzz_1e21_V_per_m2": -6.46, "asymmetry": 0.11, "Vzz_axis": "along c", "isotope": "69Ga", "quadrupole_coupling_size_MHz": 26.7, "highest_NQR_line_MHz": 13.4}, "Ge": {"Vzz_1e21_V_per_m2": -17.4, "asymmetry": 0.0, "isotope": "73Ge", "quadrupole_coupling_size_MHz": 82.4, "highest_NQR_line_MHz": 13.7}}}, "structure": {"cell": {"a": 6.909, "c": 4.276}, "sites": [["Ca", "3f", 0.414, 0, 0], ["Ni", "1a", 0, 0, 0], ["Ga", "3g", 0.7715, 0, 0.5], ["Ge", "2d", "1/3", "2/3", 0.5]], "relaxed_in": "r²SCAN", "starting_structure": "a calculated one from the Alexandria database"}, "ground_state": {"method": "r²SCAN", "program": "our DFT code", "energy_above_hull_meV_per_atom": 77, "magnetic_order": "none"}, "notes_on_the_results": {"notes": ["By Löwdin's projections, Ga's p orbital along the axis of Vzz holds 0.94 electrons, and the two across it 0.68 each on average. These counts move charge from anions to cations, so they compare only between sites with like neighbours, and to about 0.03 electron. In our tests such counts followed large changes of a gradient, but not always those of about 10%.", "At Ca, Ni and Ge, a coarser mesh of k-points may change the gradient by up to a quarter, or by 0.04 × 10²¹ V/m² where it is small."]}, "run_times": {"this_property": ["Our DFT code, r²SCAN single point with electric field gradients (9 atoms, 2,736 k-points): 12 s on 16 vCPUs (AMD EPYC).", "Our DFT code, r²SCAN single point with electric field gradients (9 atoms, 1,215 k-points): 29 s on 4 vCPUs (AMD EPYC).", "Our DFT code, r²SCAN single point (9 atoms, 588 k-points): 23 s on 4 vCPUs (AMD EPYC).", "Together these used 6.7 vCPU-minutes."]}}